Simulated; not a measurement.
{"formula": "Rb2NiF6", "space_group": "Fm-3m", "property": "barrier to an ion's migration", "of": {"ion": "F", "charge": -1, "mechanism": "vacancy", "path": "the easiest that leads in all three directions"}, "method": {"name": "r²SCAN+U (U = 2.4 eV on Ni) in a supercell, on paths from nudged elastic bands in the learned potential PET-MAD", "program": "The DFT code, with UPET 0.3.1 and ASE 3.30 for the paths", "known_error": "For halide vacancies in seven simple salts in our tests, plain r²SCAN missed measured barriers by about 0.15 eV on average, and made the fluorides' too low; the highest of those barriers is about 1.0 eV."}, "notes": ["The barrier is the least energy, above the lowest form of one isolated vacancy, at which the hops that were found join into one network in three directions. The energy to make the vacancy, its binding to other defects, and zero-point motion are left out.", "The supercell has 72 atoms and repeats every 11.9 Å, with the crystal's lattice held. The vacancy is made by removing F⁻, against a uniform background charge, so no polaron goes with it.", "The potential's own figures come from structures that the learned potential PET-MAD relaxed and DFT didn't. The potential was trained on r²SCAN, and has no notion of charge.", "The search follows a limited number of forms and hops, and can miss a lower path.", "Fixed settings of the search for hops, unless a run says otherwise: BFGS relaxes the defect's forms to 0.015 eV/Å or for 150 steps, whichever comes first. Each hop is first relaxed halfway along, in up to 5 of the roomiest ways past the atoms in between. Only hops that may bear on a barrier, and a few more, get a band, by one of those ways. Another way gets one only if its middle lies below that band's top, so a lower way can be missed. A band starts with 5 to 9 images between its ends, and has springs of 1 eV/Å² and the improved tangent. FIRE moves it to 0.3 eV/Å or for 25 steps, and then, with its top image climbing and looser limits for the others, to 0.04 eV/Å or for 80 steps. A band that passes a resting place is split there. A top image that hasn't settled is then moved on its own, by BFGS. A hop is given up if its ends relax to other places, if over 0.12 eV/Å is left on its top image, or if an atom jumps over 2.2 Å between images. In a larger cell BFGS relaxes each form and saddle to 0.01 eV/Å or for 110 steps, with a saddle kept from moving along its unstable mode, or along its band if none is found. It counts as lost there if its fastest atom's distance to one of its 4 nearest neighbours changes by over 0.3 Å. Any band still running 120 minutes into the search is stopped, and so is any relaxation at 180 minutes.", "Fixed settings of the denser bands in PET-MAD: up to 12 hops that still have no saddle, and may decide the easiest path or the barrier that was asked for, get such bands from two starts, and keep the lower. Those have 7 to 35 images between their ends, whatever number the run has set, and springs of 5 eV/Å². FIRE moves them whole for up to 250 steps, and only then do their top images climb, by BFGS. They are given up 220 minutes into the search, and in this potential the search's other two limits on time are 180 minutes longer than usual.", "Fixed settings of DFT's correction of a hop: it takes up to 10 quasi-Newton steps, which start from the potential's force constants and move no atom over 0.2 Å. They end once the next is predicted to change the energy by under 0.02 eV, or 0.06 after the last that is allowed, and that change is added. A saddle whose first forces reach 0.15 eV/Å (rms) is also tested by a step off it, if any step is left.", "The remaining notes are on the crystal's structure and ground state.", "In a compound of low-spin Fe, Co or Ni without moments, the gap in r²SCAN+U can be too wide as well as too narrow."], "caution": "Some of these results are doubtful; see the notes after them.", "structure": {"cell": {"a": 8.408}, "sites": [["Rb", "8c", 0.25, 0.25, 0.25], ["Ni", "4a", 0, 0, 0], ["F", "24e", 0.2117, 0, 0]], "relaxed_in": "r²SCAN+U (U = 2.4 eV on Ni)", "starting_structure": "a measured one from the Crystallography Open Database"}, "values": {"barrier_in_all_three_directions_eV": 1.6, "hops_calculated_in_DFT": [{"between": "two F sites", "length_Å": 4.25, "saddle_above_the_lowest_form_eV": 1.6}, {"between": "two F sites", "length_Å": 3.43, "direction": "along ⟨110⟩", "saddle_above_the_lowest_form_eV": 1.89}], "neighbours_of_the_moving_ion": {"at_the_limiting_saddle": "2 Ni at 2.09 to 2.12 Å and 2 Rb at 2.95 Å", "nearest_other_atom_there": "F at 2.63 Å", "nearest_Ni_there_had_they_not_moved": "2.95 to 3.02 Å", "nearest_Ni_when_it_is_on_its_lattice_site": "1 at 1.78 Å"}, "by_the_learned_potential_alone": {"barrier_in_all_three_directions_without_size_correction_eV": 1.92, "energies_along_the_limiting_hop_without_size_correction_eV": [0.0, 0.49, 0.94, 0.44, 0.0, 0.36, 0.52, 1.92, 0.65, 0.38, 0.0, 0.3, 0.61, 0.35, 0.0], "limiting_hop_bows_by_Å": 2.2}}, "ground_state": {"method": "r²SCAN+U", "program": "dft", "energy_above_hull_meV_per_atom": 0, "magnetic_order": "none"}, "notes_on_the_results": {"notes": ["The path also needs 1 other kind of hop, with a lower saddle, which this calculation left to the potential. As the potential relaxes it, the path of the 1.60 eV hop bows 2.2 Å, so there may be other ways between its ends, which weren't followed.", "The barrier isn't corrected for the strain between the defect and its periodic copies, which is often worth 0.1 eV. The potential's correction, from a cell of 288 atoms (16.8 Å), wasn't applied, since not every form and saddle could be followed into that cell. By a sum over point charges, the charge's interaction with its copies makes the barrier too high by about 2.1 eV divided by the static permittivity, which wasn't calculated.", "In the potential, and before any correction for the cell's size, the limiting hop has a resting place on the way, 1.92 eV below the saddle.", "On the potential's vacancy and saddle, r²SCAN+U found forces of 0.30 eV/Å (rms). Relaxing them in r²SCAN+U moved atoms by up to 0.34 Å. That took 2 steps for the vacancy and 4 steps for the saddle.", "Of 5 candidate hops, the potential has a finished band for each. With no correction for the cell's size, it has the limiting hop's top at 1.92 eV. The lowest hops that this calculation left to the potential are one of 2.52 Å along ⟨110⟩, with its top at 0.37 eV; one of 3.56 Å along ⟨100⟩, at 2.80 eV; one of 4.85 Å along ⟨100⟩, at 3.03 eV.", "The easiest path takes 1.60 eV, by a calculation that rests partly on structures which only the potential relaxed.", "In the supercell the potential has 1.92 eV for the saddle that limits its own easiest path, and on the same structures, with no atom moved, a second potential, PET-OMat, has 2.28 eV."]}, "run_times": {"this_property": ["The learned potential PET-MAD, relaxations and nudged elastic bands for a vacancy's hops, then single points of the smaller cell in PET-OMat (71 atoms, at least 5 paths, minima and saddles relaxed again with 287 atoms): 33 min on 16 vCPUs (AMD EPYC).", "The learned potential PET-MAD, finite-difference Hessian to precondition DFT's steps, 3 runs (71 atoms): 59 to 78 s each on 4 vCPUs (AMD EPYC), summing to 3.4 min.", "r²SCAN+U single point, 12 runs (71 atoms, 1 k-point, charged cell): 10 to 16 s each on 4 vCPUs (AMD EPYC), summing to 2.5 min.", "Together these used 9.3 vCPU-hours."]}}